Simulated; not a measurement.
{"property": "XPS core-level shifts at a defect", "host": "bixbyite In₂O₃", "formula": "In2O3", "space_group": "Ia-3", "defect": "Ti on a site of In next to a vacancy of In", "symbol": "Ti_In–v_In(-2)", "charge": -2, "series": ["Core-level shifts of Ti in bixbyite In₂O₃", "Core-level shifts of the host's atoms around a guest on a site of In next to a vacancy of In in bixbyite In₂O₃"], "method": "Every value is calculated by DFT, and not measured, in the plane-wave PAW program VASP 6.6.1. The cell has 160 sites, on a lattice from r²SCAN in our DFT code, with one mean-value k-point, a cutoff of 410 eV and the PAW files In_d, O and Ti_sv. The start is the lowest state of this charge in an earlier search of many sites, shapes and spins, in r²SCAN and HSE06. Its relaxation is in the meta-GGA r²SCAN, as a closed shell. That state's bonds, charges and core levels are used to choose at most three atoms, within 5.5 Å of the defect. On that structure, r²SCAN, the screened hybrid HSE06 and the GGA PBEsol give each one's binding energy as the difference of two total energies (ΔSCF), without and with a whole core hole. Its electron leaves the cell, the valence electrons relax, and the atoms and the other core electrons are held. The hole has no spin, and there is no spin–orbit coupling. Such an energy holds a constant of the PAW file, so only its shift is given, from a reference in the same supercell. Our own code aligns each cell with the perfect one by its far atoms' core levels, and takes out the potential of a charged defect's images, as Kumagai and Oba's point charges (Phys. Rev. B 89, 195205) in the crystal's calculated static permittivity. Bader charges are from critic2, with the smooth valence density summed in the whole density's basins, so they can differ from all-electron ones. The warm-ups start from neutral atoms' density, which in a charged cell draws a harmless warning from VASP's mixer (BRMIX).", "definitions": "A positive shift is to a higher binding energy. It's that between two peaks of one sample, with one Fermi level, in the limit of few defects. A defect that moves the Fermi level also moves all the peaks together, which isn't counted. A charged defect's own potential is counted, with no screening by free carriers or by a nearby defect of the other sign. The initial-state part is from the Kohn–Sham core level in the ground state, and the screening part is the rest, which is negative where the electrons screen the hole better than at the reference. The final state is the one that an SCF with a closed shell reached, and there are no satellites, widths or intensities. Few atoms lie beside a dilute defect, so a shift doesn't show that its peak could be seen. A small v is a vacancy.", "lab_check": "This method missed its lab check, whose mark was a mean miss of 25%. On 36 shifts of a host's atom with one or two known bonds changed, r²SCAN's mean miss was 0.63 eV, or 56% of the measured shifts' mean size (59% in HSE06 and 52% in PBEsol). Of the 34 that were measured at 0.3 eV or more, it gave 33 the right sign and 1 almost no shift, but it gave the smaller shift of Si–H in silicon the wrong sign. All are lines of O, C, Si, Ge or As, so no metal's line was checked, and none was measured at a lone defect in a bulk crystal. They are of the same bond at a surface, at an interface or in a film, where its strain, screening and charge differ. Our shift was too large in 13 of the 14 where our defect was charged (mostly O–H), and too small in 15 of the 22 where it was neutral. On 6 shifts between two forms of a guest, mostly in heavily doped or implanted samples, r²SCAN's mean miss was 2.55 eV (89%), with every sign right. Most of that miss is from two shifts in SiO₂ between forms of opposite charge, which it made about 2.5 times too large.", "known_error": "In our tests in r²SCAN, a cell about twice as large moved 35 shifts at 16 charged defects by a mean 0.02 eV (1.5% of their mean size) and at most 0.08, and 12 shifts at 6 neutral ones by a mean 0.04 eV (6%) and at most 0.15, at a deep defect in silicon. A cutoff of 600 eV with harder PAW files for the light elements moved 20 shifts by a mean 0.01 eV (0.7%). Like atoms' core levels in the perfect cells differ by up to 0.04 eV, and mostly by under 0.01, so a shift of under 0.1 eV means little. Searching 61 defects again, with three times the random moves, found a lower state at 7 of their 183 stable charges (4%).", "lines": [{"line": "Ti 2p", "atom": "Ti1", "which": "the defect's own Ti", "neighbours_in_r²SCAN": "6 O at 1.82 to 2.23 Å", "Bader_charge_in_r²SCAN_e": 2.28, "against": "the line of Ti_In(+1) in the same crystal", "shift_eV": {"r²SCAN": -1.3, "HSE06": -1.37, "PBEsol": -1.24}, "agreement_between_methods": "The three methods agree on the sign. They span 0.13 eV, or 10% of their mean size.", "parts_in_r²SCAN_eV": {"initial_state": -1.43, "screening": 0.13}, "alignment_and_images_included_in_r²SCAN_eV": -1.0, "reference_sites_in_r²SCAN": [{"neighbours": "6 O at 1.94 to 2.16 Å", "Bader_charge_e": 2.31}]}, {"line": "O 1s", "atom": "O3", "which": "the O whose bonds the defect changes most, or one of several such, which is on or near a site of its own, 1.9 Å from the nearest part of the defect", "neighbours_in_r²SCAN": "1 Ti at 1.93 Å and 2 In at 2.09 to 2.12 Å", "Bader_charge_in_r²SCAN_e": -1.21, "against": "the line of O in the perfect crystal", "shift_eV": {"r²SCAN": -1.07, "HSE06": -1.07, "PBEsol": -1.05}, "agreement_between_methods": "The three methods agree on the sign. They span 0.02 eV, or 2% of their mean size.", "parts_in_r²SCAN_eV": {"initial_state": -1.05, "screening": -0.02}, "alignment_and_images_included_in_r²SCAN_eV": -0.76, "reference_sites_in_r²SCAN": [{"neighbours": "4 In at 2.13 to 2.23 Å", "Bader_charge_e": -1.29}]}, {"line": "O 1s", "atom": "O10", "which": "of the O at and around the defect, the one with the largest initial-state shift, which is on or near a site of its own, 2.5 Å from the nearest part of the defect", "neighbours_in_r²SCAN": "3 In at 2.04 to 2.13 Å", "Bader_charge_in_r²SCAN_e": -1.25, "against": "the line of O in the perfect crystal", "shift_eV": {"r²SCAN": -1.51, "HSE06": -1.56, "PBEsol": -1.44}, "agreement_between_methods": "The three methods agree on the sign. They span 0.12 eV, or 8% of their mean size.", "parts_in_r²SCAN_eV": {"initial_state": -1.6, "screening": 0.09}, "alignment_and_images_included_in_r²SCAN_eV": -0.72, "reference_sites_in_r²SCAN": [{"neighbours": "4 In at 2.13 to 2.23 Å", "Bader_charge_e": -1.29}]}], "structure_in_r²SCAN": {"shape": "One Ti lies on a 6-fold site of In, with 6 O at 1.82 to 2.23 Å. A 6-fold site of In is empty, 3.31 Å from the Ti. The empty site of In is of kind 1 of 2, which has 6 O at 2.18 Å in the perfect crystal. The site of In that holds Ti is of kind 2 of 2, which has 6 O at 2.13 to 2.23 Å in the perfect crystal.", "largest_force_eV_per_Å": 0.03, "triplet_above_the_closed_shell_at_this_structure_and_k_point_eV": 2.15, "nearest_and_most_shifted_atoms": {"columns": "atom, x, y and z (Å from the defect's middle), Bader charge (e), and initial-state shift (eV; In 3d, O 1s and Ti 2p) from its own site in the perfect crystal, or for one of the defect's own atoms from its reference", "rows": ["Ti1 1.109 -0.013 -1.231 +2.28 -1.43", "O2 0.700 1.321 -0.070 -1.18 -0.79", "O3 0.154 -1.426 -0.324 -1.21 -1.05", "O4 2.644 -0.813 -0.296 -1.27 -0.60", "O5 2.556 0.869 -2.393 -1.29 -0.58", "O6 0.398 -1.237 -2.872 -1.30 -0.73", "O7 -0.111 1.353 -2.499 -1.29 -0.74", "O8 -2.537 1.139 -0.339 -1.25 -1.45", "O9 0.333 -1.117 2.816 -1.25 -1.49", "O10 -2.709 -1.444 2.390 -1.25 -1.60", "O11 -2.266 1.623 2.705 -1.25 -1.58", "In12 1.366 -2.123 1.273 +1.93 -0.75", "In13 -1.095 2.477 -0.965 +1.93 -0.68", "In14 -3.606 2.175 1.209 +1.93 -1.00", "In15 -1.148 -2.477 3.402 +1.93 -0.98", "In16 -3.275 0.050 3.731 +1.93 -1.01"]}, "references": {"Ti_In(+1)": "One Ti lies on a 6-fold site of In, with 6 O at 1.94 to 2.16 Å. The site of In that holds Ti is of kind 2 of 2, which has 6 O at 2.13 to 2.23 Å in the perfect crystal."}, "primitive_cell_Å": ["5.0785 5.0785 5.0785", "5.0785 -5.0785 -5.0785", "-5.0785 5.0785 -5.0785"], "supercell_matrix": [[-1, 1, 0], [-1, -1, -2], [-1, -2, -1]], "nearest_image_Å": 14.4}, "run_times": ["r²SCAN relaxation in VASP, with core levels and a triplet's single point, 2 runs (159 to 160 atoms): 1,177 to 1,462 s each on 16 vCPUs (AMD EPYC).", "r²SCAN relaxation of the perfect cell in VASP, with core levels and Bader charges (160 atoms): 545 s on 16 vCPUs (AMD EPYC).", "r²SCAN single point in VASP, and its Bader charges in critic2, 3 runs (159 to 160 atoms): 651 to 965 s each on 16 vCPUs (AMD EPYC).", "r²SCAN single points without a core hole and with each, in VASP, from a semilocal warm-up, 3 runs (159 to 160 atoms): 1,473 to 2,475 s each on 16 vCPUs (AMD EPYC).", "HSE06 single point without a core hole, in VASP, from a semilocal warm-up, 3 runs (159 to 160 atoms): 1,614 to 2,934 s each on 16 vCPUs (AMD EPYC, Intel Xeon).", "HSE06 single point with a core hole, in VASP, from a semilocal warm-up, 5 runs (159 to 160 atoms): 1,851 to 19,777 s each on 16 vCPUs (AMD EPYC, Intel Xeon).", "PBEsol single points without a core hole and with each, in VASP, from a semilocal warm-up, 3 runs (159 to 160 atoms): 446 to 1,429 s each on 16 vCPUs (AMD EPYC, Intel Xeon).", "PBEsol single point without a core hole, in VASP, from a semilocal warm-up (160 atoms): 215 s on 16 vCPUs (AMD EPYC)."]}